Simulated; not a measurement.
{"formula": "Ti2MnRh3", "space_group": "P4/mmm", "property": "relaxed structure and formation energy", "method": {"name": "r²SCAN", "program": "dft", "known_error": "On magnetic metals in our tests, it missed measured formation enthalpies by 0.08 eV per atom and volumes by 2% on average. Its competing phases and elements may have used any of our builds. Put on one zero, their energies agreed within 0.13 meV per atom in nine of ten, but about one magnetic run in fifty ended in another state."}, "notes": ["A learned potential took the relaxation's first steps, and DFT finished it. No distortion of lower symmetry was looked for, except any that an order of spins or orbitals brings, so the crystal may be unstable against one.", "The hull is built from a list of measured and predicted phases of these elements, in the same method. Most of those were relaxed by a learned potential and then loosely by DFT, which in a few left the potential's cell as it was.", "In our tests the cohesive energies of 22 transition metals missed by 0.4 eV per atom on average, and a compound carries its elements' errors in proportion.", "The states at the Fermi level are averaged over about 0.1 eV.", "A label such as Rh1 counts that element's sites, in the structure's order.", "The formation energy is relative to ω-Ti (lower in r²SCAN than its usual form), antiferromagnetic δ-Mn (lower in r²SCAN than its usual form) and fcc Rh.", "Our list of phases has no other structure of this formula, so none was compared.", "r²SCAN can give a metal moments that are too large, or that the real one lacks, and can choose the wrong order."], "caution": "Some of these results are doubtful; see the notes after them.", "structure": {"cell": {"a": 3.113, "c": 9.022}, "sites": [["Ti", "2g", 0, 0, 0.3283], ["Mn", "1a", 0, 0, 0], ["Rh", "1d", 0.5, 0.5, 0.5], ["Rh", "2h", 0.5, 0.5, 0.1728]], "relaxed_in": "r²SCAN", "before_relaxation": {"source": "a calculated one from the Alexandria database", "space_group": "P4/mmm", "cell": {"a": 3.144, "c": 8.973}, "sites": [["Ti", "2g", 0, 0, 0.3262], ["Mn", "1a", 0, 0, 0], ["Rh", "1d", 0.5, 0.5, 0.5], ["Rh", "2h", 0.5, 0.5, 0.1716]]}}, "values": {"formation_energy_eV_per_atom": -0.762, "energy_above_hull_meV_per_atom": 14, "cohesive_energy_eV_per_atom": 5.58, "band_gap_eV": 0.0, "states_at_fermi_level_per_eV_per_atom": 0.65, "unenhanced_sommerfeld_coefficient_mJ_per_K2_per_mol_of_atoms": 1.52, "density_g_per_cm3": 8.72, "volume_Å3_per_atom": 14.57, "magnetic_order": "ferromagnetic", "kind_of_order_is_decided_in_this_method": false, "net_moment_μB_per_formula_unit": 4.96, "dimensions_of_bonding": 3, "is_polar": false, "nearest_neighbours_Å": {"Ti–Rh": 2.61, "Mn–Rh": 2.7}, "neighbours": {"Ti": "8 Rh (4 at 2.61 and 4 at 2.69 Å), 1 Mn at 2.96 Å and 5 Ti (1 at 3.10 and 4 at 3.11 Å)", "Mn": "8 Rh at 2.70 Å, 2 Ti at 2.96 Å and 4 Mn at 3.11 Å", "Rh1": "8 Ti at 2.69 Å and 6 Rh (2 at 2.95 and 4 at 3.11 Å)", "Rh2": "4 Ti at 2.61 Å, 4 Mn at 2.70 Å and 6 Rh (1 at 2.95, 4 at 3.11 and 1 at 3.12 Å)"}, "lowest_mixture_of_other_formulas": [{"formula": "TiMnRh2", "space_group": "Fm-3m", "share_of_atoms": 0.667, "formation_energy_eV_per_atom": -0.756, "structure_is_from": "the Materials Project"}, {"formula": "TiRh", "space_group": "Cmcm", "share_of_atoms": 0.333, "formation_energy_eV_per_atom": -0.814, "structure_is_by_analogy": true}], "energy_above_that_mixture_meV_per_atom": 14}, "notes_on_the_results": {"notes": ["The magnetic order is undecided, since the lowest states are too close to rank with confidence."]}, "run_times": {"relaxation_and_ground_state": ["The learned potential PET-OMat, first guess at the structure, which DFT may not use (6 atoms): 9 s on 4 vCPUs (Intel Xeon).", "r²SCAN single point, 13 runs (spin-polarised): from 7 s (6 atoms, 100 k-points) to 24 s (6 atoms, 968 k-points) on 4 vCPUs, summing to 2.8 min.", "r²SCAN single point, 7 runs (spin-polarised): from 7 s (12 atoms, 300 k-points, light settings) to 26 s (24 atoms, 256 k-points, light settings) on 16 vCPUs (AMD EPYC), summing to 97 s.", "r²SCAN relaxation, 3 runs (spin-polarised): from 8 s (6 atoms, 968 k-points, 4 steps) to 14 s (12 atoms, 216 k-points, 8 steps) on 16 vCPUs (AMD EPYC), summing to 31 s.", "r²SCAN single point with band energies (6 atoms, 968 k-points, bands at 234 k-points, spin-polarised): 8 s on 16 vCPUs (AMD EPYC).", "Together these used 48 vCPU-minutes."]}}